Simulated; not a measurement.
{"material": "amorphous Al₂Ti₂O₇ on Ge", "family": "amorphous insulators on silicon, germanium and other cubic channels", "design": {"channel": "Ge", "host": "Ti", "guest": "Al", "share": 0.5, "nitrogen": 0}, "what": "band alignment of amorphous Al₂Ti₂O₇ and Ge(001), as the mean of 10 stacks", "method": "A stack is periodic, with two abrupt interfaces on Ge(001), and has no native oxide, interlayer, hydrogen or fixed charge. The insulator has just enough extra anions to take the electrons of the faces' cut bonds. The insulator was melted and quenched between the faces by the learned potential PET-MAD, with every mass set to 25 u, under restraints that keep the channel whole, its back bonds free of anions, the anions apart and the film unpolarised. Then r²SCAN relaxed it for up to about eight steps at one k-point, with the channel's inner planes held, and lined up the two sides by the potentials at their atoms. The insulator's edges are medians over 6 cells of the glass alone, which PET-MAD quenched and r²SCAN relaxed. They are from PBE0 with 1/ε∞ of exact exchange, in one snapshot of PET-MAD's zero-point and 300 K vibrations. The channel's edges are HSE06's at r²SCAN's lattice, with the valence edge raised as spin–orbit coupling raises r²SCAN's. The code is our DFT code, but for the channel's lattice and spin–orbit shift and the glass's ε∞, which are VASP's. The optical permittivity is from r²SCAN in VASP.", "check_against_measurements": {"summary": "This method failed its check, against internal photoemission from one group on 12 channels and photoemission from seven groups on silicon. Between channels, a change in the insulator's conduction edge over the channel's valence edge was 0.68 eV off (root mean square), where 0.5 was allowed and predicting no change gives 0.70. A change of insulator was 0.69 eV off for electrons, against 0.64, and 0.87 for holes, against 0.92. Without silica, both were about twice as far off as predicting no change. Against internal photoemission, the conduction edges of insulators other than silica lay 0.5 eV too low on silicon, on average, and 0.5 eV too high on germanium. Barriers for holes were 0.7 eV too high on average, and Al₂O₃'s and HfO₂'s on silicon 0.9 to 2.3 eV too high. Nine of the alloy channels weren't compared, SiGe among them. The channel's gap, which the barrier for electrons subtracts, is unchecked, as are the density, the permittivity and the bonds.", "properties": {}}, "caveats": ["The potential feels no long-range field, and it sets where the ions near the interface end up, and so the interface's dipole. Melting eight pairs again in r²SCAN moved their mean barriers by up to 0.7 eV, and the standard errors leave that out.", "A stack has a gap if r²SCAN gives it over 0.3 eV at its one k-point. The others are averaged in, and the mean is unsound if they are the majority.", "By our own rule, a cell is partly crystallised if its cations' strongest Bragg peak is over half a perfect crystal's. Glassy ones have 0.15 to 0.4 of it, and some lie between.", "The hybrid's gaps of these glasses can miss those of real films by about 2 eV either way. Silica's is 9.9 eV against a measured 8.9 (Afanas'ev and Stesmans, 2000)."], "against_photoemission": "This very pair wasn't compared. In the check's Al₂O₃ on Ge, the insulator's conduction edge over the channel's valence edge is 0.58 eV above one group's measured value, and the barrier for holes is 0.48 eV above what follows from that group's gap of the insulator. This design may miss by another amount.", "percent_of_stacks_with_a_gap": 100.0, "channel_gap_ev": 0.618, "values": {"electron_barrier_ev": 1.716, "hole_barrier_ev": 3.236, "insulator_gap_ev": 5.57, "density_g_cm3": 3.139, "optical_permittivity": 3.646}, "standard_errors_of_sampling": {"electron_barrier_ev": 0.148, "hole_barrier_ev": 0.154, "insulator_gap_ev": 0.058, "density_g_cm3": 0.051, "optical_permittivity": 0.073}, "standard_deviation_between_stacks_ev": 0.448, "with_the_glass_edges_from": {"r2scan": {"electron_barrier_ev": 0.7, "hole_barrier_ev": 2.002}, "hse06": {"electron_barrier_ev": 1.238, "hole_barrier_ev": 2.746}, "dielectric_dependent_pbe0_at_rest": {"electron_barrier_ev": 1.718, "hole_barrier_ev": 3.296}}, "partly_crystallised_but_counted_with_the_rest": {"stacks": "0 of 10", "cells_of_the_glass": "0 of 6"}, "definitions": "The barrier for holes is the channel's valence edge less the insulator's, and that for electrons is the insulator's conduction edge less the channel's. By our own rule, the glass's valence edge passes over one filled level for every 20 anions, which in oxides usually puts it 0.2 to 0.7 eV under the highest, and with nitrogen can put it further. Its conduction edge passes over up to as many empty levels that are spread over fewer than ten atoms.", "run_times": ["r²SCAN and HSE06 on the channel's crystal in our DFT code (8 atoms): 44 s on 16 vCPUs (Intel Xeon).", "melt, quench and vibrations of the glass with PET-MAD, 6 runs (110 atoms): 818 to 1,363 s each on 4 vCPUs (Intel Xeon).", "r²SCAN relaxation of the glass in our DFT code, 6 runs (110 atoms): 114 to 442 s each on 16 vCPUs (AMD EPYC, Intel Xeon).", "levels of the glass in our DFT code, once with HSE06 and twice with dielectric-dependent PBE0, 6 runs (110 atoms): 258 to 387 s each on 16 vCPUs (AMD EPYC, Intel Xeon).", "melt and quench of the insulator on the channel with PET-MAD, 10 runs (236 atoms): 749 to 1,516 s each on 16 vCPUs (AMD EPYC, Intel Xeon).", "r²SCAN relaxation of the stack in our DFT code, 10 runs (236 atoms): 211 to 772 s each on 16 vCPUs (AMD EPYC, Intel Xeon)."]}